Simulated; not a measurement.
{"material": "amorphous Zr₀.₈Sn₀.₂O₂ on 4H-SiC", "family": "amorphous insulators on GaN and silicon carbide", "design": {"channel": "4H-SiC", "host": "Zr", "guest": "Sn", "share": 0.2, "nitrogen": 0}, "what": "one cell of amorphous Zr₀.₈Sn₀.₂O₂", "formula": "Sn7Zr28O70", "method": "Quenched from the melt with the learned potential PET-MAD, which also gave the vibrations, and relaxed with its cell in r²SCAN (our DFT code). The gap with vibrations is from one snapshot, so its difference from the gap at rest is noisy. A gap is at Γ. It passes over one filled level for every 20 anions, and up to as many empty ones that are spread over fewer than ten atoms. The optical permittivity is from r²SCAN in VASP.", "check_against_measurements": {"summary": "Barriers for holes were compared with 18 photoemission values from three groups, mostly of simple oxides on GaN. A change of insulator within one group's values was 0.63 eV off, against 1.03 eV for predicting no change, but among the metal oxides alone it was hardly better than predicting no change. Barriers for electrons failed the same check (1.6 eV off, no better than no change), and oxynitrides, the interface's own dipole and the other properties are unchecked.", "properties": {"barrier for holes": {"bar": "missed, with an error in a change of 0.63 eV, where 0.5 was allowed and predicting no change gives 1.03", "least_change_taken_as_resolved": "0.65 eV"}}, "failed": {"barrier for electrons": "an error in a change of 1.63 eV, against a bar of 0.50 and 1.60 for predicting no change"}}, "known_limit": "Against 12 measured cases on GaN and SiC, ten of this method's conduction edges were within about 0.8 eV, as often high as low. MgO's was about 3 eV too low, and that of an oxide of Al and Ti 1.5 eV too high. So a change in the barrier for electrons between insulators was no better than predicting none.", "caveats": ["By our own rule, a cell is partly crystallised if its cations' strongest Bragg peak is over half a perfect crystal's. Glassy ones have 0.15 to 0.4 of it, and some lie between.", "The hybrid's gaps of these glasses can miss those of real films by about 2 eV either way. Silica's is 9.9 eV against a measured 8.9 (Afanas'ev and Stesmans, 2000), and MgO's barriers on GaN are 2.3 eV for holes and 0.1 for electrons, against a measured 1.2 and 2.8 (Supardan and colleagues, 2019)."], "quench_ps": 13.8, "partly_crystallised": false, "density_g_cm3": 5.447, "optical_permittivity_zz": 4.45, "gap_ev": {"r2scan": 3.595, "hse06": 4.653, "dielectric_dependent_pbe0": 5.165, "dielectric_dependent_pbe0_with_vibrations": 4.566}, "cations": {"Sn": {"anions_around": 5.857, "median_bond_angstrom": 2.08}, "Zr": {"anions_around": 6.643, "median_bond_angstrom": 2.134}}, "largest_force_left_ev_angstrom": 0.029, "structure_from_learned_potential": {"lattice_angstrom": [[11.154, 0.0, 0.0], [0.0, 11.154, 0.0], [0.0, 0.0, 11.154]], "sites_fractional": [["O", 0.1395, 0.0673, 0.8754], ["O", 0.8148, 0.7557, 0.2321], ["O", 0.7677, 0.5001, 0.1012], ["O", 0.8489, 0.9853, 0.4475], ["O", 0.5694, 0.9908, 0.4781], ["O", 0.3252, 0.3212, 0.4657], ["O", 0.9616, 0.8609, 0.8973], ["Zr", 0.6287, 0.1515, 0.4423], ["Zr", 0.4527, 0.1137, 0.1596], ["O", 0.802, 0.5606, 0.3904], ["Zr", 0.3094, 0.4476, 0.7571], ["O", 0.4925, 0.2032, 0.3151], ["O", 0.7362, 0.2256, 0.3226], ["Zr", 0.0713, 0.5235, 0.9775], ["Zr", 0.5825, 0.444, 0.6583], ["O", 0.7911, 0.9541, 0.0874], ["Zr", 0.1541, 0.298, 0.4657], ["O", 0.452, 0.5627, 0.6925], ["O", 0.3309, 0.2504, 0.1311], ["O", 0.9472, 0.645, 0.0535], ["Zr", 0.6235, 0.6213, 0.3616], ["Zr", 0.2075, 0.1586, 0.0124], ["Zr", 0.8228, 0.6372, 0.605], ["O", 0.3091, 0.9554, 0.3674], ["O", 0.0902, 0.9108, 0.4124], ["O", 0.1753, 0.3051, 0.6655], ["Zr", 0.1399, 0.0328, 0.2714], ["O", 0.0196, 0.9029, 0.203], ["O", 0.5168, 0.945, 0.2048], ["O", 0.0613, 0.1167, 0.1177], ["Sn", 0.0036, 0.3873, 0.7152], ["O", 0.8402, 0.2471, 0.0706], ["O", 0.5858, 0.3187, 0.5058], ["O", 0.5631, 0.7065, 0.2132], ["Zr", 0.7727, 0.561, 0.9222], ["O", 0.5434, 0.3893, 0.0751], ["Sn", 0.4735, 0.1971, 0.8347], ["O", 0.1396, 0.478, 0.4049], ["O", 0.6247, 0.9585, 0.9478], ["Sn", 0.4589, 0.9233, 0.8688], ["O", 0.358, 0.4701, 0.2493], ["O", 0.7679, 0.1929, 0.5581], ["O", 0.3879, 0.8242, 0.6044], ["Zr", 0.9261, 0.8503, 0.3667], ["Zr", 0.7444, 0.1149, 0.9741], ["Zr", 0.0956, 0.6352, 0.5101], ["Sn", 0.46, 0.3765, 0.3716], ["O", 0.9703, 0.3356, 0.5224], ["O", 0.2945, 0.8486, 0.875], ["O", 0.3716, 0.5388, 0.9093], ["Zr", 0.2277, 0.9238, 0.5351], ["O", 0.2858, 0.7343, 0.1734], ["Zr", 0.5726, 0.8537, 0.5837], ["Zr", 0.3999, 0.8256, 0.2812], ["O", 0.4743, 0.7946, 0.006], ["O", 0.9183, 0.4654, 0.8687], ["O", 0.7394, 0.7422, 0.9825], ["O", 0.618, 0.4431, 0.2997], ["O", 0.1629, 0.113, 0.5162], ["O", 0.3286, 0.2975, 0.9004], ["O", 0.9873, 0.5457, 0.6282], ["O", 0.107, 0.3224, 0.0175], ["Zr", 0.6359, 0.8353, 0.1026], ["Sn", 0.8939, 0.5712, 0.2262], ["O", 0.4912, 0.7558, 0.42], ["O", 0.2569, 0.6891, 0.4103], ["O", 0.0154, 0.9795, 0.6734], ["O", 0.4978, 0.5312, 0.4714], ["O", 0.7576, 0.463, 0.5969], ["O", 0.0953, 0.2192, 0.3084], ["Sn", 0.9986, 0.2869, 0.1615], ["Zr", 0.3746, 0.4109, 0.0596], ["O", 0.2381, 0.5513, 0.6139], ["O", 0.4072, 0.0818, 0.968], ["O", 0.8107, 0.6855, 0.7747], ["O", 0.9366, 0.7421, 0.5148], ["O", 0.0332, 0.6648, 0.3168], ["O", 0.4856, 0.0471, 0.7391], ["Zr", 0.8096, 0.3566, 0.4483], ["O", 0.232, 0.5432, 0.0745], ["O", 0.806, 0.0352, 0.8169], ["Zr", 0.6954, 0.3323, 0.1654], ["O", 0.1389, 0.462, 0.8202], ["Zr", 0.3766, 0.6515, 0.5497], ["O", 0.2719, 0.0291, 0.1498], ["O", 0.1432, 0.6933, 0.9125], ["O", 0.2441, 0.9913, 0.6987], ["O", 0.0464, 0.4769, 0.1695], ["O", 0.6424, 0.2206, 0.875], ["Zr", 0.3125, 0.6975, 0.9879], ["Zr", 0.1244, 0.8633, 0.7995], ["Zr", 0.1977, 0.5741, 0.2578], ["Zr", 0.8543, 0.0478, 0.6297], ["O", 0.5738, 0.8179, 0.7682], ["Sn", 0.1246, 0.129, 0.7027], ["O", 0.6194, 0.1622, 0.1075], ["O", 0.6648, 0.6971, 0.5347], ["O", 0.4534, 0.3285, 0.7121], ["O", 0.963, 0.2126, 0.7337], ["O", 0.7514, 0.8956, 0.6448], ["Zr", 0.7484, 0.8607, 0.8267], ["O", 0.8768, 0.3805, 0.2718], ["Zr", 0.9226, 0.8302, 0.0691], ["O", 0.1489, 0.7785, 0.6326], ["O", 0.6545, 0.4864, 0.8198]]}, "structure_after_r2scan": {"lattice_angstrom": [[11.137, 0.248, -0.258], [0.248, 10.941, -0.19], [-0.258, -0.19, 11.288]], "sites_fractional": [["O", 0.1336, 0.0613, 0.8749], ["O", 0.8526, 0.7488, 0.18], ["O", 0.7726, 0.4981, 0.0982], ["O", 0.7731, 0.9365, 0.3041], ["O", 0.5799, 0.012, 0.502], ["O", 0.3277, 0.3054, 0.4598], ["O", 0.9546, 0.8474, 0.8575], ["Zr", 0.6604, 0.0759, 0.3696], ["Zr", 0.4619, 0.1151, 0.1472], ["O", 0.7904, 0.6405, 0.3756], ["Zr", 0.3131, 0.4619, 0.7621], ["O", 0.5033, 0.1933, 0.3085], ["O", 0.7424, 0.2227, 0.314], ["Zr", 0.0621, 0.4839, 0.9786], ["Zr", 0.5835, 0.4481, 0.6524], ["O", 0.8313, 0.9419, 0.0383], ["Zr", 0.1571, 0.3024, 0.4737], ["O", 0.4482, 0.5719, 0.6996], ["O", 0.3307, 0.2496, 0.1248], ["O", 0.9514, 0.6298, 0.0058], ["Zr", 0.6084, 0.6266, 0.3752], ["Zr", 0.2083, 0.1444, 0.0191], ["Zr", 0.8098, 0.6749, 0.5976], ["O", 0.2963, 0.9428, 0.3671], ["O", 0.0645, 0.9368, 0.4126], ["O", 0.1696, 0.3155, 0.6749], ["Zr", 0.1446, 0.0196, 0.2708], ["O", 0.0423, 0.8844, 0.1979], ["O", 0.5469, 0.9675, 0.233], ["O", 0.0689, 0.1078, 0.1214], ["Sn", 0.9963, 0.3986, 0.7064], ["O", 0.8449, 0.2475, 0.0822], ["O", 0.609, 0.3103, 0.5154], ["O", 0.5942, 0.7255, 0.2243], ["Zr", 0.7725, 0.5588, 0.9162], ["O", 0.5394, 0.3977, 0.0871], ["Sn", 0.4673, 0.1977, 0.8269], ["O", 0.1322, 0.473, 0.4042], ["O", 0.6229, 0.9603, 0.9806], ["Sn", 0.4638, 0.9142, 0.8901], ["O", 0.3563, 0.4609, 0.2583], ["O", 0.7951, 0.1391, 0.5164], ["O", 0.3901, 0.8375, 0.5873], ["Zr", 0.9298, 0.8329, 0.3419], ["Zr", 0.7456, 0.1166, 0.9849], ["Zr", 0.0886, 0.6359, 0.5172], ["Sn", 0.4703, 0.3591, 0.3859], ["O", 0.9631, 0.3382, 0.5317], ["O", 0.3158, 0.8183, 0.8512], ["O", 0.3711, 0.5491, 0.9229], ["Zr", 0.2179, 0.9275, 0.5328], ["O", 0.2868, 0.7265, 0.1883], ["Zr", 0.5618, 0.8889, 0.6188], ["Zr", 0.4123, 0.8377, 0.256], ["O", 0.4468, 0.8206, 0.0515], ["O", 0.9143, 0.4399, 0.8599], ["O", 0.7181, 0.7326, 0.9832], ["O", 0.6236, 0.4417, 0.3173], ["O", 0.1672, 0.1178, 0.5265], ["O", 0.3289, 0.3067, 0.8975], ["O", 0.9741, 0.5632, 0.6308], ["O", 0.0999, 0.3047, 0.0221], ["Zr", 0.6841, 0.8447, 0.1321], ["Sn", 0.8838, 0.5673, 0.2333], ["O", 0.4521, 0.7315, 0.3905], ["O", 0.2349, 0.6839, 0.4216], ["O", 0.0204, 0.9825, 0.6672], ["O", 0.4886, 0.521, 0.483], ["O", 0.7452, 0.4921, 0.5698], ["O", 0.0909, 0.2127, 0.3184], ["Sn", 0.9981, 0.2825, 0.1762], ["Zr", 0.37, 0.4153, 0.0618], ["O", 0.2371, 0.5475, 0.6134], ["O", 0.3982, 0.0828, 0.9591], ["O", 0.7974, 0.6751, 0.7749], ["O", 0.938, 0.764, 0.5133], ["O", 0.0252, 0.6615, 0.3191], ["O", 0.4931, 0.0322, 0.7489], ["Zr", 0.7907, 0.3297, 0.4595], ["O", 0.2168, 0.5458, 0.0752], ["O", 0.7877, 0.0441, 0.8223], ["Zr", 0.6965, 0.3428, 0.1728], ["O", 0.1396, 0.493, 0.8249], ["Zr", 0.373, 0.6563, 0.5502], ["O", 0.291, 0.0192, 0.1533], ["O", 0.1426, 0.7918, 0.9739], ["O", 0.2493, 0.9961, 0.7028], ["O", 0.0355, 0.4678, 0.1734], ["O", 0.6296, 0.2205, 0.8903], ["Zr", 0.3059, 0.7099, 0.0038], ["Zr", 0.1331, 0.8741, 0.7987], ["Zr", 0.2014, 0.5702, 0.2672], ["Zr", 0.8544, 0.0514, 0.6618], ["O", 0.5816, 0.8175, 0.7879], ["Sn", 0.126, 0.1362, 0.704], ["O", 0.6308, 0.1658, 0.117], ["O", 0.6294, 0.7176, 0.545], ["O", 0.4507, 0.332, 0.709], ["O", 0.9602, 0.2143, 0.7309], ["O", 0.7641, 0.8835, 0.6547], ["Zr", 0.759, 0.854, 0.8489], ["O", 0.8666, 0.3923, 0.2935], ["Zr", 0.9723, 0.8119, 0.04], ["O", 0.1581, 0.7816, 0.6319], ["O", 0.6612, 0.4688, 0.8128]]}, "run_times": ["r²SCAN and HSE06 on the channel's crystal in our DFT code (8 atoms): 8 s on 16 vCPUs (Intel Xeon).", "melt, quench and vibrations of the glass with PET-MAD, 6 runs (105 atoms): 2,081 to 3,328 s each on 4 vCPUs (AMD EPYC).", "r²SCAN relaxation of the glass in our DFT code, 6 runs (105 atoms): 157 to 739 s each on 16 vCPUs (AMD EPYC, Intel Xeon).", "levels of the glass in our DFT code, once with HSE06 and twice with dielectric-dependent PBE0, 6 runs (105 atoms): 251 to 497 s each on 16 vCPUs (AMD EPYC, Intel Xeon).", "melt and quench of the insulator on the channel with PET-MAD, 10 runs (270 atoms): 1,268 to 1,880 s each on 16 vCPUs (AMD EPYC).", "r²SCAN relaxation of the stack in our DFT code, 10 runs (366 atoms): 175 to 508 s each on 16 vCPUs (AMD EPYC, Intel Xeon)."]}